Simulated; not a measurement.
{"material": "amorphous SiO₂/largely crystalline HfO₂ with an oxide layer of Sc, at 10.9×10¹⁴ cations/cm²", "family": "thinner and thicker dipole layers between amorphous silica and largely crystalline hafnia", "design": {"dopant": "Sc", "codopant": null, "share": 50, "cations": 12}, "added_cations_1e14_per_cm2": {"Sc": 10.88}, "method": "Learned potentials made this structure. NEP89 quenched the two films, and PET-MAD relaxed them, and then, with every mass set to 25 u, melted the middle of the stack at 5000 K, held it at 3200 K for 4.5 ps, cooled it to 1400 K in 9 ps and then to 100 K, and relaxed it. r²SCAN at 500 eV (PAW, Γ point, dipole correction) then relaxed it for up to 12 steps, towards 0.12 eV/Å. Atoms tagged 0 stayed where the potentials put them, and those tagged 2 moved as one body. The undoped stacks' and crystalline oxides' values were calculated beforehand in the DFT code, with the same PAW files. A threshold shift is the vacuum step of a blank, which is the same stack with a layer of HfO₂, less this stack's. The blank's layer has as many cations as this one. What HSE06 adds to the blank is taken from a blank with eight. No cell was tested for whether bonds still join the silica to the hafnia.", "check_against_measurements": "At this dose the method failed its check. With La, Al and Y, mean shifts from the blank were 0.37 V off, where predicting no shift gives 0.29, though the three came out in the measured order. From the stack with no layer, which wasn't the check's zero, they were 0.20 V off. The measured values were interpolated or scaled from other doses, and the other elements and quantities are unchecked at this one. Measured with Sc alone, in other stacks: −0.05 V for a whole film of its oxide, with fixed charge taken out (Adachi et al., ECS Transactions 11(4), 157, 2007).", "limits": "There is no silicon channel, gate metal or fixed charge, and the layer was put at the interface by hand. The potentials have no explicit long-range electrostatics. PET-MAD's energies favour large dipoles more than r²SCAN's do, so it probably exaggerates differences between layers. The slab's free faces can set its gap. The melt's height is fixed by an assumed volume for each oxide, which the added thickness mostly repeats.", "note": "This is one small glass. Its step scatters from glass to glass by 0.6 to 1.2 V, depending on the layer, so only the mean of many is a prediction. A state's shares are as the DFT code divides it among the atoms, and another division would give other shares.", "zero_of_the_shifts": "The blank only adds HfO₂ to HfO₂, which should shift nothing, yet its vacuum step lies 0.41 ± 0.05 V from that of the stack with no layer, for an unknown cause. So the zero of these shifts is unsure by about that much, and those from the blank were mostly more negative than the measured ones. This layer's mean shift is negative from the blank and positive from the stack with no layer, so the calculation doesn't show which way it moves a threshold.", "threshold_shift_of_all_cells_V": {"mean": -0.152, "standard_error": 0.078, "cells": 127, "mean_from_the_stack_with_no_layer": 0.263}, "r2SCAN": {"vacuum_step_hafnia_less_silica_eV": -0.524, "slab_gap_eV": 4.392, "highest_filled_state_shares": {"O": 0.95, "Si": 0.0, "Hf": 0.04, "Sc": 0.0}, "lowest_empty_state_shares": {"O": 0.26, "Si": 0.02, "Hf": 0.04, "Sc": 0.67}, "threshold_shift_V": -1.224, "largest_force_left_eV_per_angstrom": 0.166, "dopants": {"Sc": {"effective_coordination_number": 5.05, "oxygen_bond_angstrom": 2.077, "share_of_its_oxygens_on_Si": 0.39, "share_of_its_oxygens_on_Hf": 0.66}}, "Si_O_Si_bridges": 40, "oxygens_on_one_Si": 16, "O_O_bonds": 0}, "structure_from_the_learned_potentials": {"cell_angstrom": [10.5, 10.5, 30.0], "elements": "O Si O O O Si Si Si Si O O Si O O O O Si O O O O O O Si O Si O O O O O Si O O O O Si O O Si O O Si O Si Si O O O Si Si Si Si O Si Si O Si O O O Si Si O O O O O O O O O O Hf O O O Hf Hf Hf O O O Hf O O O O Hf Hf Hf Hf O Hf Hf O O O O O Hf Hf O O O Hf Hf Hf O O O O O O O Hf O O O O O O O Hf O O Hf Hf Hf O O Hf O O O O Hf O O O O O O Hf Sc O Sc Sc O Sc O Sc O Sc O O O O Sc O O O Sc O Sc O Sc Sc O O O O O Sc", "tags": "100111011111110000011000110101110111101010111000010100011101000001110001222211122121211111112122112221212221222211121112211212122111221122112212111111111111111111111111111111", "positions_angstrom": [[10.468, 9.681, 18.99], [4.524, 10.298, 5.93], [1.972, 4.996, 6.476], [3.91, 0.078, 10.133], [1.974, 5.399, 10.607], [9.468, 6.868, 15.128], [3.104, 3.962, 7.046], [1.476, 8.823, 15.206], [4.521, 0.511, 11.629], [3.049, 1.418, 18.553], [10.386, 3.625, 10.684], [1.659, 0.427, 12.94], [3.076, 0.826, 12.336], [6.936, 4.059, 10.913], [4.598, 0.019, 7.568], [3.506, 0.895, 5.267], [0.924, 6.164, 6.941], [7.426, 4.479, 6.323], [9.435, 8.549, 8.64], [1.775, 9.582, 13.789], [9.014, 0.13, 9.964], [1.912, 10.171, 6.872], [0.801, 6.593, 8.51], [9.848, 1.529, 6.274], [0.718, 2.539, 16.263], [5.713, 7.307, 10.19], [3.828, 8.836, 5.706], [8.672, 9.378, 12.266], [4.62, 3.964, 6.379], [9.991, 6.329, 10.601], [4.224, 4.138, 11.001], [10.394, 7.538, 9.553], [3.237, 8.404, 8.225], [1.269, 1.76, 13.833], [4.301, 6.489, 10.078], [0.828, 9.786, 16.276], [1.927, 2.44, 15.218], [7.57, 10.186, 7.523], [0.398, 7.62, 14.793], [2.565, 8.672, 6.75], [5.387, 1.905, 11.554], [9.697, 3.078, 6.681], [5.566, 3.508, 11.673], [4.787, 2.808, 17.212], [3.919, 1.428, 17.18], [2.15, 1.126, 6.15], [9.974, 0.565, 7.588], [9.91, 5.659, 6.557], [6.497, 2.114, 6.91], [3.431, 5.132, 10.003], [7.138, 0.727, 6.34], [9.776, 9.867, 11.22], [8.919, 4.444, 7.029], [8.658, 4.427, 8.648], [4.135, 9.626, 8.853], [7.263, 4.803, 9.476], [5.45, 8.705, 9.409], [0.455, 5.074, 11.084], [6.092, 4.233, 8.525], [0.005, 7.02, 18.872], [2.488, 2.455, 7.046], [8.942, 10.105, 8.406], [6.124, 3.7, 6.982], [1.508, 7.546, 6.267], [8.492, 1.073, 5.495], [6.967, 6.411, 9.592], [0.34, 0.494, 11.932], [2.91, 8.268, 15.782], [3.309, 4.565, 8.512], [6.03, 0.002, 5.394], [0.724, 1.404, 5.417], [0.547, 4.828, 12.722], [3.577, 2.807, 22.915], [5.327, 3.924, 23.196], [0.08, 5.334, 22.714], [5.32, 5.295, 24.665], [8.885, 6.795, 20.836], [7.032, 0.384, 20.477], [7.108, 5.643, 20.604], [7.08, 1.341, 24.306], [7.078, 0.084, 22.724], [8.887, 7.02, 16.694], [1.826, 0.045, 24.678], [5.403, 3.106, 19.28], [7.074, 8.058, 22.907], [5.411, 9.453, 20.969], [3.571, 4.101, 19.189], [7.025, 1.751, 18.807], [8.6, 3.106, 15.651], [3.485, 0.27, 20.572], [0.131, 5.65, 20.674], [10.393, 5.505, 17.399], [3.565, 5.335, 22.715], [6.719, 6.643, 15.907], [8.83, 3.923, 23.199], [8.824, 5.297, 24.666], [5.167, 1.481, 20.513], [5.338, 4.218, 21.073], [8.832, 0.045, 24.676], [5.327, 0.046, 24.679], [5.324, 9.176, 23.206], [3.544, 5.554, 20.594], [3.574, 0.083, 22.722], [7.24, 4.734, 15.549], [0.079, 2.808, 22.917], [3.57, 6.586, 24.3], [1.828, 3.925, 23.203], [0.025, 0.45, 20.621], [0.079, 0.085, 22.718], [0.073, 8.059, 22.91], [5.331, 2.488, 24.726], [1.82, 7.738, 24.73], [5.283, 6.73, 20.711], [1.744, 9.463, 21.048], [8.875, 4.255, 20.967], [3.578, 1.338, 24.306], [7.149, 7.061, 19.042], [5.625, 7.524, 14.411], [6.755, 9.706, 15.251], [1.83, 2.487, 24.733], [5.325, 7.735, 24.728], [0.074, 1.876, 19.057], [8.733, 1.466, 20.764], [7.072, 6.588, 24.295], [9.01, 2.856, 13.768], [7.07, 5.334, 22.71], [5.321, 8.168, 19.269], [8.825, 9.176, 23.202], [0.079, 1.336, 24.306], [1.858, 1.469, 20.857], [9.091, 3.974, 17.452], [8.815, 8.24, 19.385], [7.081, 2.809, 22.912], [8.82, 7.738, 24.727], [3.538, 6.864, 18.843], [1.826, 4.235, 21.138], [1.823, 9.176, 23.203], [3.573, 8.058, 22.916], [3.009, 6.411, 13.509], [8.898, 1.216, 16.647], [1.824, 5.296, 24.677], [8.828, 2.488, 24.733], [8.777, 9.443, 21.013], [0.073, 6.59, 24.3], [1.589, 5.452, 14.377], [4.932, 5.517, 15.966], [1.825, 2.984, 19.508], [5.477, 3.685, 15.315], [6.79, 2.19, 15.607], [6.954, 8.847, 13.182], [1.708, 5.766, 16.586], [10.352, 2.806, 12.47], [4.93, 0.176, 17.013], [7.027, 0.556, 16.8], [1.842, 6.764, 20.791], [5.383, 9.983, 12.503], [3.035, 1.375, 15.8], [5.987, 7.407, 11.798], [1.804, 8.253, 19.445], [5.503, 4.137, 13.199], [0.335, 8.728, 10.632], [2.678, 3.777, 14.781], [4.886, 9.159, 15.611], [7.164, 9.591, 18.861], [8.727, 3.004, 19.288], [3.548, 9.339, 19.165], [0.154, 0.794, 17.322], [3.51, 6.559, 16.867], [5.396, 7.849, 17.095], [8.141, 7.232, 14.314], [0.469, 4.499, 19.055], [6.971, 4.321, 19.104], [9.999, 5.315, 15.232], [4.812, 6.213, 13.081]]}, "structure_after_r2SCAN": {"cell_angstrom": [10.5, 10.5, 30.0], "elements": "O Si O O O Si Si Si Si O O Si O O O O Si O O O O O O Si O Si O O O O O Si O O O O Si O O Si O O Si O Si Si O O O Si Si Si Si O Si Si O Si O O O Si Si O O O O O O O O O O Hf O O O Hf Hf Hf O O O Hf O O O O Hf Hf Hf Hf O Hf Hf O O O O O Hf Hf O O O Hf Hf Hf O O O O O O O Hf O O O O O O O Hf O O Hf Hf Hf O O Hf O O O O Hf O O O O O O Hf Sc O Sc Sc O Sc O Sc O Sc O O O O Sc O O O Sc O Sc O Sc Sc O O O O O Sc", "tags": "100111011111110000011000110101110111101010111000010100011101000001110001222211122121211111112122112221212221222211121112211212122111221122112212111111111111111111111111111111", "positions_angstrom": [[10.257, 9.87, 18.476], [4.524, 10.298, 5.93], [1.972, 4.996, 6.476], [4.0, 0.003, 10.192], [2.094, 5.491, 10.607], [9.381, 6.987, 14.708], [3.104, 3.962, 7.046], [1.315, 8.983, 14.781], [4.469, 0.552, 11.711], [2.815, 1.493, 18.11], [10.528, 3.692, 10.382], [1.602, 0.648, 12.698], [3.012, 1.139, 12.154], [6.933, 4.029, 10.869], [4.598, 0.019, 7.568], [3.506, 0.895, 5.267], [0.924, 6.164, 6.941], [7.426, 4.479, 6.323], [9.435, 8.549, 8.64], [1.676, 9.709, 13.356], [8.94, 0.159, 9.927], [1.912, 10.171, 6.872], [0.801, 6.593, 8.51], [9.848, 1.529, 6.274], [0.875, 2.722, 16.106], [5.819, 7.325, 10.131], [3.828, 8.836, 5.706], [8.766, 9.542, 12.268], [4.62, 3.964, 6.379], [10.064, 6.386, 10.606], [4.196, 3.795, 10.762], [10.423, 7.581, 9.547], [3.237, 8.404, 8.225], [1.124, 1.931, 13.615], [4.505, 6.312, 10.339], [0.548, 9.971, 15.737], [1.948, 2.54, 14.945], [7.57, 10.186, 7.523], [0.327, 7.711, 14.362], [2.565, 8.672, 6.75], [5.516, 1.823, 11.65], [9.697, 3.078, 6.681], [5.551, 3.455, 11.595], [4.543, 2.878, 16.848], [3.766, 1.451, 16.796], [2.15, 1.126, 6.15], [9.974, 0.565, 7.588], [9.91, 5.659, 6.557], [6.497, 2.114, 6.91], [3.509, 5.038, 10.016], [7.138, 0.727, 6.34], [9.8, 9.958, 11.145], [8.919, 4.444, 7.029], [8.658, 4.427, 8.648], [4.135, 9.626, 8.853], [7.274, 4.791, 9.46], [5.442, 8.623, 9.263], [0.55, 5.098, 10.94], [6.092, 4.233, 8.525], [-0.142, 7.195, 18.412], [2.488, 2.455, 7.046], [8.942, 10.105, 8.406], [6.124, 3.7, 6.982], [1.508, 7.546, 6.267], [8.492, 1.073, 5.495], [7.043, 6.409, 9.541], [0.331, 0.697, 11.645], [2.745, 8.529, 15.4], [3.309, 4.565, 8.512], [6.03, 0.002, 5.394], [0.724, 1.404, 5.417], [0.557, 4.741, 12.539], [3.367, 3.094, 22.412], [5.117, 4.211, 22.693], [-0.13, 5.621, 22.211], [5.11, 5.582, 24.162], [8.625, 7.054, 20.28], [6.85, 0.615, 20.009], [6.901, 5.871, 20.062], [6.87, 1.628, 23.803], [6.868, 0.371, 22.221], [8.844, 7.166, 16.285], [1.616, 0.332, 24.175], [5.212, 3.327, 18.815], [6.865, 8.345, 22.404], [5.222, 9.72, 20.478], [3.365, 4.283, 18.726], [6.861, 1.949, 18.342], [8.267, 3.345, 15.172], [3.266, 0.509, 20.085], [-0.077, 5.887, 20.188], [10.258, 5.636, 16.953], [3.356, 5.622, 22.211], [6.599, 6.802, 15.898], [8.621, 4.21, 22.696], [8.614, 5.584, 24.163], [4.961, 1.725, 20.027], [5.145, 4.495, 20.567], [8.623, 0.332, 24.173], [5.118, 0.332, 24.176], [5.115, 9.462, 22.703], [3.335, 5.78, 20.09], [3.364, 0.37, 22.219], [7.018, 4.979, 15.127], [-0.13, 3.095, 22.414], [3.361, 6.873, 23.797], [1.618, 4.212, 22.7], [-0.181, 0.663, 20.127], [-0.131, 0.372, 22.215], [-0.136, 8.346, 22.407], [5.121, 2.775, 24.222], [1.61, 8.025, 24.226], [5.135, 6.986, 20.131], [1.523, 9.722, 20.548], [8.66, 4.518, 20.49], [3.369, 1.625, 23.803], [6.987, 7.197, 18.267], [5.556, 7.575, 14.263], [6.742, 9.797, 15.006], [1.62, 2.774, 24.23], [5.115, 8.022, 24.225], [-0.144, 2.047, 18.588], [8.538, 1.714, 20.313], [6.862, 6.875, 23.792], [8.78, 2.978, 13.325], [6.86, 5.621, 22.207], [5.113, 8.456, 18.753], [8.616, 9.463, 22.699], [-0.13, 1.623, 23.803], [1.648, 1.724, 20.387], [8.926, 4.124, 16.947], [8.636, 8.456, 18.835], [6.872, 3.096, 22.409], [8.611, 8.024, 24.224], [3.259, 7.082, 18.405], [1.622, 4.488, 20.626], [1.613, 9.463, 22.7], [3.363, 8.345, 22.412], [3.084, 6.455, 13.458], [8.739, 1.476, 16.135], [1.614, 5.583, 24.173], [8.619, 2.775, 24.23], [8.58, 9.682, 20.492], [-0.137, 6.876, 23.796], [1.569, 5.501, 14.131], [4.904, 5.606, 16.154], [1.615, 3.174, 18.989], [5.164, 3.906, 15.087], [6.502, 2.396, 15.226], [7.048, 8.933, 13.14], [1.595, 5.875, 16.198], [10.213, 2.836, 12.153], [4.837, 0.264, 16.654], [6.894, 0.758, 16.452], [1.631, 7.006, 20.365], [5.025, 9.996, 12.796], [2.979, 1.331, 15.357], [6.135, 7.663, 11.67], [1.605, 8.44, 18.984], [5.361, 4.307, 12.976], [0.363, 8.813, 10.577], [2.795, 3.834, 14.531], [4.748, 9.389, 15.045], [6.977, 9.782, 18.388], [8.569, 3.225, 18.829], [3.348, 9.531, 18.718], [-0.036, 0.978, 16.855], [3.372, 6.813, 16.452], [5.094, 8.127, 16.688], [8.05, 7.351, 13.944], [0.188, 4.638, 18.631], [6.8, 4.51, 18.607], [9.883, 5.429, 14.807], [4.853, 6.393, 12.811]]}, "run_times": ["melt and quench of 2 cells with the learned potential PET-MAD, 64 runs (174 atoms): 2,165 to 7,647 s each on 4 vCPUs (AMD EPYC, Intel Xeon).", "r²SCAN relaxation, 128 runs (174 atoms): 92 to 1,336 s each on 16 vCPUs (AMD EPYC, Intel Xeon).", "HSE06 single point, 4 runs (174 atoms): 486 to 856 s each on 16 vCPUs (AMD EPYC, Intel Xeon)."]}